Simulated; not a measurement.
{"title": "On α-AlF₃(11-20), one Al atom takes 3 C₂H₅ in exchange for the surface's halide", "sort": "ligand exchange", "process": "A model of a step in thermal atomic layer etching. Materials and reagents are varied systematically, so this pair needn't be a known or workable etch.", "surface": "α-AlF₃(11-20). The reacting atom is one of the top Al atoms, chosen for its low coordination. It starts with 5 F as neighbours, of which 1 F is terminal.", "notation": "Each energy is that of its equation's right side less the left, so it's negative where energy is released. What isn't in square brackets is a gas.", "series": [{"series": "On fluorides and fluorinated surfaces, a metal atom takes 3 C₂H₅ in exchange for the surface's halide", "what_changes": "the surface", "here": "α-AlF₃(11-20)"}, {"series": "On surfaces of AlF₃, a metal atom takes 3 C₂H₅ in exchange for the surface's halide", "what_changes": "the face or the site", "here": "α-AlF₃(11-20)"}, {"series": "On α-AlF₃(11-20), one Al atom takes 3 of an anionic ligand in exchange for the surface's halide", "what_changes": "the ligand", "here": "C₂H₅"}, {"series": "On α-AlF₃(11-20), one Al atom takes one C₂H₅ after another", "what_changes": "their number", "here": 3}, {"series": "On fluorides and fluorinated surfaces, a metal atom takes as many C₂H₅ as its valence", "what_changes": "the surface", "here": "α-AlF₃(11-20)"}], "method": {"slab": "The slab was cut from the crystal, at r²SCAN+rVV10's lattice, as a stoichiometric and nonpolar one whose ending the learned potential PET-MAD chose. Both its sides were relaxed in r²SCAN+rVV10 before its lowest atoms were held. For this record DFT relaxed all but the 20 held atoms of the slab's 128 (Al₃₂F₉₆), in a periodic cell of 11.85 by 12.49 Å at 69° (1.39 nm²) that is 30 Å high.", "dft": "Plane-wave PAW DFT in our DFT code, with a cutoff of 570 eV (around which the plane waves fade out), the Γ point alone, Gaussian smearing of 0.02 eV and a dipole correction. Each gas is one molecule in a box, at the same cutoff. Structures were converged on r²SCAN+rVV10's own forces, to 0.03 eV/Å unless a doubt says otherwise, by our optimiser, in which a learned potential only chooses the next point. Each energy is then a single point with a search for lower electronic states, magnetic ones included. The values in HSE06-D3(BJ), rev-vdW-DF2, RPBE and ωB97M-V are such single points on r²SCAN+rVV10's structures, and not those methods' own minima or saddles. RPBE has no dispersion term, so can put a state that dispersion binds, as it does a large adsorbed molecule, far too high.", "search": "Each changed surface was searched with the potential PET-MAD-S 1.6, learned from r²SCAN without spin, with D3(BJ) added, in 432 to 480 relaxations from random starts, short hot dynamics, ligands placed anew and hops of anions. Only forms in which every ligand is whole and bonded to the reacting atom, and no other metal atom has moved by over 1.6 Å, were counted. Those counts include a deeper search, from new starts and with more moves of anions, for the surface with 2 C₂H₅ on its Al atom and 2 F fewer, the surface with 3 C₂H₅ on its Al atom and 3 F fewer and the surface without its Al atom and 3 F. The vacancy was also searched without the limit on moves. Molecules' shapes and spins were searched with the learned potential OrbMol-v2. DFT relaxed the lowest one or few of each, and its own lowest is given. A lower form may exist.", "crystal": "The bulk crystal is AlF₃ in the space group R-3c, relaxed in r²SCAN+rVV10, with a 5×5×5 mesh of k-points."}, "known_errors": ["This sort missed our check against the temperatures at which chlorosilanes and TiCl₄ begin to etch fluoride powders, which tests only an order. Over 17 cases, the energy of an atom's whole removal from one flat face in r²SCAN+rVV10 put 28 of 38 like pairs (74%) in the measured order, where the mark was 75% and chance gives 50%. Those cases rest on seven slabs, and no other ligand or sort of surface was tested.", "A search with twice the effort and another seed led DFT to a form of one of the changed surfaces over 0.1 eV lower in 11 of 46 repeated cases (by up to 1.33 eV). Those repeats were made without any deeper search. On halides, slabs with 1.5 to 2.1 times the atoms changed 12 cases' energies by 0.076 eV on average (2.1% of their mean size), and by at most 0.22. VASP, on the same structures and where it found the same total moments, changed 26 cases' energies by 0.035 eV on average (1.3% of their mean size), and by at most 0.18. A finer k-mesh changed 24 cases' energies by 0.007 eV on average (0.2% of their mean size), and by at most 0.08.", "With two or more ligands on the atom, one search alone can miss a far lower form. ", "Molecules and crystals passed our check of the changes between like cases, against measured or tabulated enthalpies, which include the vibrations that these energies lack. r²SCAN+rVV10's mean errors, with their shares of the enthalpies' mean size, were 0.17 eV (5%) for 19 sublimations of halides, 0.10 eV (9%) for 13 gaseous dimers and adducts, 0.31 eV (33%) for 9 gas reactions that each exchange two to four F for Cl (half of it from InF₃ alone) and 0.33 eV (35%) for 4 reactions that form gaseous acetylacetonates. In the first two groups its values mostly lie above the enthalpies. On r²SCAN+rVV10's structures the four shares were 4, 8, 50 and 52% in HSE06-D3(BJ); 11, 10, 39 and 46% in rev-vdW-DF2; 43, 42, 41 and 53% in RPBE; 4, 5, 35 and 24% in ωB97M-V.", "Energies are electronic ones, extrapolated to no smearing, with no zero-point, thermal or entropy terms and no spin–orbit coupling. They hold for this slab and coverage, and the slab's size wasn't varied for this case.", "These are differences between minima. No barrier was calculated, nor any decomposition of the ligands, and each gas is the one written molecule, though some would condense or form larger ones."], "values": [{"quantity": "energy to take up the last ligand from its acid", "definition": "[the surface with 2 C₂H₅ on its Al atom and 2 F fewer] + C₂H₆ → [the surface with 3 C₂H₅ on its Al atom and 3 F fewer] + HF", "eV": {"r²SCAN+rVV10": 2.71, "HSE06-D3(BJ)": 2.56, "rev-vdW-DF2": 2.58, "RPBE": 2.84, "ωB97M-V": 2.62}, "agreement": "The 4 methods with dispersion agree on the sign, and span 0.15 eV, or 6% of r²SCAN+rVV10's value. RPBE, without dispersion, has the same sign as r²SCAN+rVV10."}, {"quantity": "energy for the atom to leave with its ligands", "definition": "[the surface with 3 C₂H₅ on its Al atom and 3 F fewer] → [the surface without its Al atom and 3 F] + Al(C₂H₅)₃", "eV": {"r²SCAN+rVV10": 2.48, "HSE06-D3(BJ)": 2.18, "rev-vdW-DF2": 1.89, "RPBE": -0.15, "ωB97M-V": 2.38}, "agreement": "The 4 methods with dispersion agree on the sign, and span 0.59 eV, or 24% of r²SCAN+rVV10's value. RPBE, without dispersion, has the opposite sign to r²SCAN+rVV10."}, {"quantity": "energy for the atom to leave as its plain halide", "definition": "[the starting surface] → [the surface without its Al atom and 3 F] + AlF₃", "eV": {"r²SCAN+rVV10": 4.28, "HSE06-D3(BJ)": 3.91, "rev-vdW-DF2": 3.52, "RPBE": 2.24, "ωB97M-V": 4.06}, "agreement": "The 4 methods with dispersion agree on the sign, and span 0.76 eV, or 18% of r²SCAN+rVV10's value. RPBE, without dispersion, has the same sign as r²SCAN+rVV10."}, {"quantity": "energy of the whole removal from this site", "definition": "[the starting surface] + 3 C₂H₆ → [the surface without its Al atom and 3 F] + Al(C₂H₅)₃ + 3 HF", "eV": {"r²SCAN+rVV10": 10.55, "HSE06-D3(BJ)": 9.78, "rev-vdW-DF2": 9.51, "RPBE": 8.23, "ωB97M-V": 10.13}, "agreement": "The 4 methods with dispersion agree on the sign, and span 1.04 eV, or 10% of r²SCAN+rVV10's value. RPBE, without dispersion, has the same sign as r²SCAN+rVV10."}, {"quantity": "energy of the vacancy's healing", "definition": "[the surface without its Al atom and 3 F] → [the surface without its Al atom and 3 F, with its other metal atoms free to change sites]", "eV": {"HSE06-D3(BJ)": -0.85, "rev-vdW-DF2": -0.84, "RPBE": -0.67, "ωB97M-V": -0.92}}, {"quantity": "energy of the whole removal from the bulk crystal", "definition": "[one Al atom's share of the bulk crystal] + 3 C₂H₆ → Al(C₂H₅)₃ + 3 HF", "eV": {"r²SCAN+rVV10": 9.7, "HSE06-D3(BJ)": 9.01, "rev-vdW-DF2": 8.82, "RPBE": 7.81, "ωB97M-V": 9.33}, "agreement": "The 4 methods with dispersion agree on the sign, and span 0.88 eV, or 9% of r²SCAN+rVV10's value. RPBE, without dispersion, has the same sign as r²SCAN+rVV10."}, {"quantity": "dimerisation energy of the product", "definition": "2 Al(C₂H₅)₃ → (Al(C₂H₅)₃)₂", "eV": {"r²SCAN+rVV10": -1.1, "HSE06-D3(BJ)": -1.04, "rev-vdW-DF2": -0.87, "RPBE": -0.08, "ωB97M-V": -1.0}, "agreement": "The 4 methods with dispersion agree on the sign, and span 0.23 eV, or 21% of r²SCAN+rVV10's value. RPBE, without dispersion, has the same sign as r²SCAN+rVV10."}, {"quantity": "energy to take up the last ligand from another reagent", "definition": "[the surface with 2 C₂H₅ on its Al atom and 2 F fewer] + Zn(C₂H₅)₂ → [the surface with 3 C₂H₅ on its Al atom and 3 F fewer] + ZnF(C₂H₅)", "eV": {"r²SCAN+rVV10": 1.39, "HSE06-D3(BJ)": 1.34, "rev-vdW-DF2": 1.31, "RPBE": 1.56, "ωB97M-V": 1.36}, "agreement": "The 4 methods with dispersion agree on the sign, and span 0.08 eV, or 6% of r²SCAN+rVV10's value. RPBE, without dispersion, has the same sign as r²SCAN+rVV10."}, {"quantity": "energy of the whole removal from this site by that reagent", "definition": "[the starting surface] + 3 Zn(C₂H₅)₂ → [the surface without its Al atom and 3 F] + Al(C₂H₅)₃ + 3 ZnF(C₂H₅)", "eV": {"r²SCAN+rVV10": 6.59, "HSE06-D3(BJ)": 6.13, "rev-vdW-DF2": 5.71, "RPBE": 4.38, "ωB97M-V": 6.35}, "agreement": "The 4 methods with dispersion agree on the sign, and span 0.88 eV, or 13% of r²SCAN+rVV10's value. RPBE, without dispersion, has the same sign as r²SCAN+rVV10."}], "notes": ["In the search for the surface with 2 C₂H₅ on its Al atom and 2 F fewer, the learned potential met a form 1.14 eV below its own lowest, in which a ligand was no longer bonded to the reacting atom, and which DFT didn't calculate. That form was passed over, so the state may be metastable.", "In the search for the surface with 3 C₂H₅ on its Al atom and 3 F fewer, the learned potential met a form 1.78 eV below its own lowest, in which a ligand was no longer bonded to the reacting atom, and which DFT didn't calculate. That form was passed over, so the state may be metastable.", "The energies of leaving and removal are to the vacancy at the atom's own site. Adding the energy of healing gives them once its neighbours have moved."], "states": {"about": "All of these are r²SCAN+rVV10's, unless a key names another method. An atom's number is its place in the cell, and a bonded neighbour is any atom within about 1.3 times the sum of the covalent radii. A slab's gap and edges are those of the whole thin slab at its k-points, surface states and underside included, so they aren't the material's own. Where a molecule has no bound empty level, its LUMO is a state of its box. The dipole is the whole cell's, and is positive where its positive end is on top. Numbers differ from state to state. Positions are those of the reacting atom, its ligands and their bonded neighbours, or of the atoms around a vacancy, with the vacuum along +z.", "each": [{"state": "the starting surface", "formula": "Al₃₂F₉₆", "bonded_neighbours_Å": {"Al32": "F117 1.64, F90 1.76, F87 1.79, F86 1.81, F102 1.83"}, "bonds_that_tie_it_to_the_surface_Å": {"Al32": [1.76, 1.79, 1.81, 1.83]}, "bader_charges_e": {"Al32": 2.65}, "gap_eV": {"r²SCAN+rVV10": 7.12, "HSE06-D3(BJ)": 8.54}, "band_edges_from_the_vacuum_eV": {"r²SCAN+rVV10": {"highest_filled": -10.54, "lowest_empty": -3.43}, "HSE06-D3(BJ)": {"highest_filled": -11.74, "lowest_empty": -3.2}}, "dipole_e_Å": 0.0, "positions_Å": "Al32 2.21 5.83 14.37; F86 1.20 7.26 14.83; F87 0.74 5.15 13.60; F90 2.78 6.72 12.96; F102 3.07 4.34 13.75; F117 3.17 5.92 15.69"}, {"state": "the surface with 2 C₂H₅ on its Al atom and 2 F fewer", "formula": "Al₃₂C₄H₁₀F₉₄", "other_starts_relaxed_by_dft_lie_higher_by_eV": [0.06, 0.06, 0.2], "bonded_neighbours_Å": {"Al32": "F107 1.82, F87 1.84, C134 1.95, C127 1.97"}, "bonds_that_tie_it_to_the_surface_Å": {"Al32": [1.82, 1.84]}, "ligands'_bonds_to_metal_atoms_Å": ["C₂H₅: C127–Al32 1.97", "C₂H₅: C134–Al32 1.95"], "rise_from_its_starting_place_Å": 0.62, "bader_charges_e": {"Al32": 2.46, "C127": -0.65, "C134": -0.68, "sum over the ligands": -1.46}, "gap_eV": {"r²SCAN+rVV10": 4.19, "HSE06-D3(BJ)": 5.05}, "dipole_e_Å": 0.5}, {"state": "the surface with 3 C₂H₅ on its Al atom and 3 F fewer", "formula": "Al₃₂C₆H₁₅F₉₃", "other_starts_relaxed_by_dft_lie_higher_by_eV": [0.01, 0.03, 0.23], "bonded_neighbours_Å": {"Al32": "F86 1.82, C126 1.96, C133 1.96, C140 2.38, H143 2.02"}, "bonds_that_tie_it_to_the_surface_Å": {"Al32": [1.82]}, "ligands'_bonds_to_metal_atoms_Å": ["C₂H₅: C126–Al32 1.96", "C₂H₅: C133–Al32 1.96", "C₂H₅: C140–Al30 1.98, C140–Al32 2.38"], "rise_from_its_starting_place_Å": 0.96, "bader_charges_e": {"Al32": 2.4, "C126": -0.67, "C133": -0.68, "C140": -0.73, "sum over the ligands": -2.2}, "gap_eV": {"r²SCAN+rVV10": 4.33, "HSE06-D3(BJ)": 5.16}, "band_edges_from_the_vacuum_eV": {"r²SCAN+rVV10": {"highest_filled": -6.6, "lowest_empty": -2.28}, "HSE06-D3(BJ)": {"highest_filled": -7.21, "lowest_empty": -2.05}}, "dipole_e_Å": 1.12, "positions_Å": "Al30 0.05 9.15 14.32; Al32 1.50 5.55 15.33; F86 0.90 5.20 13.65; C126 0.28 4.32 16.24; C127 0.55 3.90 17.68; H128 0.35 3.41 15.60; H129 -0.75 4.68 16.15; H130 1.56 3.51 17.80; H131 -0.15 3.14 18.02; H132 0.45 4.75 18.36; C133 3.41 5.76 15.76; C134 3.92 7.11 16.29; H135 3.97 5.50 14.86; H136 3.65 4.99 16.50; H137 3.57 7.29 17.31; H138 3.58 7.96 15.69; H139 5.01 7.13 16.33; C140 0.62 7.75 15.59; C141 0.78 8.00 17.09; H142 -0.15 6.99 15.37; H143 1.58 7.55 15.07; H144 1.14 7.13 17.66; H145 -0.19 8.28 17.52; H146 1.47 8.82 17.28"}, {"state": "C₂H₆", "formula": "C₂H₆", "bonded_neighbours_Å": {"H1": "C2 1.09"}, "bader_charges_e": {"H1": -0.02, "C2": 0.06}}, {"state": "HF", "formula": "HF", "bonded_neighbours_Å": {"H1": "F2 0.92"}, "bader_charges_e": {"H1": 0.72, "F2": -0.72}}, {"state": "the surface without its Al atom and 3 F", "formula": "Al₃₁F₉₃", "other_starts_relaxed_by_dft_lie_higher_by_eV": [0.06, 0.1, 0.26, 0.53], "bonded_neighbours_Å": {"F113": "Al21 1.68", "F85": "Al16 1.67", "Al21": "F113 1.68, F88 1.82, F90 1.83, F87 1.83, F101 1.85, F89 1.87", "Al30": "F112 1.61, F73 1.71, F83 1.71, F108 1.75", "Al24": "F116 1.61, F106 1.71, F98 1.71, F104 1.71"}, "gap_eV": {"r²SCAN+rVV10": 6.67, "HSE06-D3(BJ)": 8.06}, "dipole_e_Å": 0.44, "positions_Å": "Al21 15.94 7.26 12.10; Al24 15.96 2.72 14.42; Al30 12.26 8.63 14.19; F85 12.39 5.20 13.55; F113 14.55 6.82 12.94"}, {"state": "Al(C₂H₅)₃", "formula": "AlC₆H₁₅", "bonded_neighbours_Å": {"Al1": "C9 1.96, C2 1.96, C16 1.96"}, "bader_charges_e": {"Al1": 2.32, "C2": -0.7, "C9": -0.7, "C16": -0.7}, "homo_lumo_gap_eV": {"r²SCAN+rVV10": 5.06, "HSE06-D3(BJ)": 5.73}, "positions_Å": "Al1 8.29 8.97 9.26; C2 8.39 8.06 7.52; C3 7.40 6.91 7.30; H4 9.42 7.70 7.38; H5 8.27 8.81 6.73; H6 6.36 7.25 7.37; H7 7.52 6.13 8.06; H8 7.52 6.43 6.33; C9 7.08 8.30 10.65; C10 7.03 9.12 11.95; H11 7.35 7.26 10.87; H12 6.07 8.22 10.22; H13 6.70 10.14 11.77; H14 8.01 9.19 12.41; H15 6.35 8.68 12.69; C16 9.44 10.52 9.62; C17 10.29 11.02 8.45; H18 10.08 10.27 10.47; H19 8.81 11.34 10.00; H20 10.95 10.24 8.07; H21 10.92 11.87 8.72; H22 9.67 11.34 7.61"}, {"state": "AlF₃", "formula": "AlF₃", "bonded_neighbours_Å": {"Al1": "F4 1.63, F3 1.63, F2 1.63"}, "bader_charges_e": {"Al1": 2.6, "F4": -0.87}}, {"state": "the surface without its Al atom and 3 F, with its other metal atoms free to change sites", "formula": "Al₃₁F₉₃", "other_starts_relaxed_by_dft_lie_higher_by_eV": [0.0, 0.1], "bonded_neighbours_Å": {"F88": "Al30 1.76, Al21 1.79", "F85": "Al16 1.80, Al30 1.84", "Al30": "F113 1.63, F88 1.76, F73 1.78, F85 1.84, F83 1.87", "F100": "Al24 1.64", "Al27": "F111 1.62, F108 1.68, F109 1.72, F107 1.72"}, "gap_eV": {"r²SCAN+rVV10": 6.77, "HSE06-D3(BJ)": 8.18}, "dipole_e_Å": 0.13}, {"state": "(Al(C₂H₅)₃)₂", "formula": "Al₂C₁₂H₃₀", "other_starts_relaxed_by_dft_lie_higher_by_eV": [0.01], "bonded_neighbours_Å": {"Al1": "C9 1.97, C16 1.97, C2 2.12, C38 2.18", "Al23": "C31 1.97, C24 1.97, C38 2.12, C2 2.18"}, "bader_charges_e": {"Al1": 2.37, "Al23": 2.37, "C38": -0.84}}, {"state": "Zn(C₂H₅)₂", "formula": "ZnC₄H₁₀", "bonded_neighbours_Å": {"Zn1": "C2 1.93, C9 1.93"}, "bader_charges_e": {"Zn1": 0.78, "C9": -0.31}}, {"state": "ZnF(C₂H₅)", "formula": "ZnC₂H₅F", "bonded_neighbours_Å": {"Zn1": "F2 1.74, C3 1.90"}, "bader_charges_e": {"Zn1": 0.99, "F2": -0.72, "C3": -0.27}}]}, "run_times": ["r²SCAN+rVV10 relaxation in our DFT code, with the learned potential PET-MAD choosing the steps, 17 runs (124 to 146 atoms): 43 to 272 s each on 16 vCPUs (AMD EPYC, Intel Xeon).", "r²SCAN+rVV10 single point in our DFT code, with a search for lower electronic states, 17 runs (124 to 146 atoms): 50 to 172 s each on 16 vCPUs (AMD EPYC, AMD EPYC 9755, Intel Xeon, Intel Xeon 6975P-C).", "search for low forms with the learned potential PET-MAD and D3(BJ), 9 runs (124 to 146 atoms): 1,421 to 3,736 s each on 16 vCPUs (AMD EPYC, Intel Xeon).", "search for low forms with the learned potential PET-MAD and D3(BJ) (128 atoms): 2,065 s on 32 vCPUs (Intel Xeon).", "rev-vdW-DF2 single point in our DFT code, with a search for lower electronic states, 5 runs (124 to 146 atoms): 34 to 104 s each on 16 vCPUs (AMD EPYC, Intel Xeon).", "RPBE single point in our DFT code, with a search for lower electronic states, 5 runs (124 to 146 atoms): 24 to 85 s each on 16 vCPUs (AMD EPYC, AMD EPYC 9755, Intel Xeon).", "HSE06-D3(BJ) single point in our DFT code, with a search for lower electronic states, 3 runs (124 to 128 atoms): 11 s each on one H200.", "ωB97M-V single point in our DFT code, with a search for lower electronic states, 3 runs (124 to 128 atoms): 23 to 42 s each on one H200.", "HSE06-D3(BJ) single point in our DFT code, with a search for lower electronic states (140 atoms): 266 s on 16 vCPUs (Intel Xeon).", "ωB97M-V single point in our DFT code, with a search for lower electronic states (140 atoms): 1,028 s on 16 vCPUs (Intel Xeon).", "HSE06-D3(BJ) single point in our DFT code, with a search for lower electronic states (146 atoms): 16 s on one H100.", "ωB97M-V single point in our DFT code, with a search for lower electronic states (146 atoms): 31 s on one H100.", "search for a molecule's low forms with the learned potential OrbMol-v2, 7 runs (2 to 43 atoms): 11 to 380 s each on 8 vCPUs (AMD EPYC, Intel Xeon).", "r²SCAN+rVV10 relaxation of a molecule in our DFT code, with the learned potential OrbMol-v2 choosing the steps, 8 runs (2 to 44 atoms): 12 to 181 s each on 16 vCPUs (AMD EPYC, Intel Xeon).", "r²SCAN+rVV10 single point of a molecule in our DFT code, with a search for lower electronic states, 6 runs (2 to 22 atoms): 29 to 109 s each on 8 vCPUs (AMD EPYC).", "rev-vdW-DF2 single point of a molecule in our DFT code, with a search for lower electronic states, 6 runs (2 to 22 atoms): 18 to 58 s each on 8 vCPUs (AMD EPYC).", "RPBE single point of a molecule in our DFT code, with a search for lower electronic states, 6 runs (2 to 22 atoms): 9 to 29 s each on 8 vCPUs (AMD EPYC).", "HSE06-D3(BJ) single point of a molecule in our DFT code, with a search for lower electronic states, 3 runs (2 to 8 atoms): 19 to 24 s each on 8 vCPUs (AMD EPYC).", "ωB97M-V single point of a molecule in our DFT code, with a search for lower electronic states, 3 runs (2 to 8 atoms): 63 to 66 s each on 8 vCPUs (AMD EPYC).", "HSE06-D3(BJ) single point of a molecule in our DFT code, with a search for lower electronic states, 3 runs (9 to 22 atoms): 10 to 13 s each on one H200.", "ωB97M-V single point of a molecule in our DFT code, with a search for lower electronic states, 3 runs (9 to 22 atoms): 15 to 29 s each on one H200.", "r²SCAN+rVV10 single point of a molecule in our DFT code, with a search for lower electronic states, 2 runs (44 atoms): 118 to 167 s each on 16 vCPUs (AMD EPYC 9755, Intel Xeon).", "rev-vdW-DF2 single point of a molecule in our DFT code, with a search for lower electronic states (44 atoms): 42 s on 16 vCPUs (AMD EPYC).", "RPBE single point of a molecule in our DFT code, with a search for lower electronic states (44 atoms): 27 s on 16 vCPUs (Intel Xeon).", "HSE06-D3(BJ) single point of a molecule in our DFT code, with a search for lower electronic states (44 atoms): 202 s on 16 vCPUs (AMD EPYC 9755).", "ωB97M-V single point of a molecule in our DFT code, with a search for lower electronic states (44 atoms): 471 s on 16 vCPUs (AMD EPYC 9755).", "r²SCAN+rVV10 single point of the bulk crystal in our DFT code, with a search for lower electronic states (8 atoms): 4 s on 16 vCPUs (AMD EPYC).", "rev-vdW-DF2 single point of the bulk crystal in our DFT code, with a search for lower electronic states (8 atoms): 4 s on 16 vCPUs (AMD EPYC).", "RPBE single point of the bulk crystal in our DFT code, with a search for lower electronic states (8 atoms): 3 s on 16 vCPUs (AMD EPYC).", "HSE06-D3(BJ) single point of the bulk crystal in our DFT code, with a search for lower electronic states (8 atoms): 42 s on 16 vCPUs (AMD EPYC).", "ωB97M-V single point of the bulk crystal in our DFT code, with a search for lower electronic states (8 atoms): 23 s on one H200."]}